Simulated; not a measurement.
{"formula": "BeO", "space_group": "P6_3mc", "property": "a dopant's or impurity's charge states, levels and formation energy", "of": {"defect": "Co on Be's site"}, "series": ["Guests on Be's site in BeO (P6_3mc)", "Co on Be's site in different crystals"], "results": {"r²SCAN": {"method": {"name": "r²SCAN supercell at one k-point, searched from several starting structures in PBEsol, corrected for its size, and set against HSE06's band edges, with the energies of the states that are stable or nearly so from a larger supercell of 224 atoms", "program": "VASP 6.6.1 for the supercells and the alignment of the band edges, and our DFT code for the host's permittivities, gap in HSE06 and competing phases, with our own scripts for the search, the relaxations and the size correction", "known_error": "As it's run here, against 45 measured levels of 3d metals on a site (19 in Si or Ge), this method was 0.21 eV off on average, or 17% of the gap (101% at worst), and mostly too high, where guessing mid-gap is 24% off. Any that it didn't find in the gap (8) count as at its edge. That missed our pass mark, since it often mistook the change from one guest to another. As it's run here, 30 levels of 3d metals were 0.19 eV from measured ones on average, or 22% of their mean depth, and mostly too high. Any that it didn't find in the gap (1) count as at its edge. The tests of the method as it's run here weren't blind: the calculation, and our rules for which values count, were refined after results on those cases had been seen, though nothing was fitted to them. With earlier builds and no larger supercell, a blind test passed our mark on 28 levels of Ti to Cu, nearly all in tetrahedral semiconductors, whose depths were 0.18 eV from measured ones on average (21% of the mean depth), though both in gaps of over 3.5 eV were 0.8 eV too high. Formation energies were checked only for 8 interstitial 3d metals in Si, and were 0.43 eV (16%) from measured ones on average, and mostly too low.", "formation_energies": "They are VASP's, all lowered by 0.09 eV, which is our DFT code's difference from it on single points at a charge of 0, each with its own elements. That is because VASP's PAW files here are lighter."}, "values": {"host_band_gap_in_HSE06_eV": 9.56, "stable_charges": [2, 1, 0, -1, -2, -3], "transition_levels": [{"charges": "+2/+1", "above_valence_band_eV": 0.57, "below_conduction_band_eV": 8.99}, {"charges": "+1/0", "above_valence_band_eV": 2.35, "below_conduction_band_eV": 7.22}, {"charges": "0/-1", "above_valence_band_eV": 6.44, "below_conduction_band_eV": 3.12}, {"charges": "-1/-2", "above_valence_band_eV": 8.54, "below_conduction_band_eV": 1.03}, {"charges": "-2/-3", "above_valence_band_eV": 8.91, "below_conduction_band_eV": 0.66}], "formation_energy_with_fermi_level_at_valence_band_top_eV": {"+2": -1.52, "+1": -0.94, "0": 1.4, "-1": 7.84, "-2": 16.38, "-3": 25.29}, "formation_energy_with_fermi_level_in_mid_gap_eV": 1.4, "growth_for_these_energies": {"favours_the_defect": "most", "chemical_potentials_from_elements_at_0_K_eV": {"Co": 0.0, "Be": -3.52}, "in_equilibrium_with": ["elemental Co", "solid Co₃O₄ from the Materials Project"]}, "unpaired_electrons": {"+2": null, "+1": 4, "0": 3, "-1": 2, "-2": 1, "-3": 0}, "capture_of_a_carrier": {"charge_before": -1, "captures": "hole", "zero_phonon_line_eV": 6.44, "relaxation_energy_eV": 1.11, "mean_phonon_energy_meV": 106, "huang_rhys_factor": 10.5, "classical_barrier_to_nonradiative_capture_eV": 6.38, "emission_peak_if_radiative_eV": 5.33, "emission_width_at_300_K_eV": 0.82}}, "bader_charges": {"method": "Bader's partition of r²SCAN's density in our DFT code, on VASP's structures and spins, in units of e. They are usually much smaller than formal charges.", "by_the_cell's_charge": {"+2": {"guest": 1.69, "atom_that_it_replaces": 1.76, "nearest_neighbours": [{"element": "O", "count": 5, "mean_charge": -1.43, "in_the_perfect_crystal": -1.76}]}, "+1": {"guest": 1.62, "atom_that_it_replaces": 1.76, "nearest_neighbours": [{"element": "O", "count": 4, "mean_charge": -1.53, "in_the_perfect_crystal": -1.76}]}, "0": {"guest": 1.27, "atom_that_it_replaces": 1.76, "nearest_neighbours": [{"element": "O", "count": 4, "mean_charge": -1.64, "in_the_perfect_crystal": -1.76}]}, "−1": {"guest": 0.73, "atom_that_it_replaces": 1.76, "nearest_neighbours": [{"element": "O", "count": 4, "mean_charge": -1.7, "in_the_perfect_crystal": -1.76}]}, "−2": {"guest": 0.06, "atom_that_it_replaces": 1.76, "nearest_neighbours": [{"element": "Be", "count": 2, "mean_charge": 1.73, "in_the_perfect_crystal": 1.76}, {"element": "O", "count": 4, "mean_charge": -1.72, "in_the_perfect_crystal": -1.76}]}, "−3": {"guest": -0.74, "atom_that_it_replaces": 1.76, "nearest_neighbours": [{"element": "Be", "count": 4, "mean_charge": 1.72, "in_the_perfect_crystal": 1.76}, {"element": "O", "count": 4, "mean_charge": -1.71, "in_the_perfect_crystal": -1.76}]}}}, "second_code": {"method": "Our DFT code repeated the stable states in r²SCAN as single points on VASP's structures and spins, with its own PAW files and its own energies of the elements. It then searched each for a lower electronic state, with the spin free and the atoms held. The structures, the band edges, any change in a larger supercell and any hydrogen-like estimate are taken from the first calculation, so those aren't checked.", "levels_above_valence_band": {"(+2/+1)": {"VASP_eV": 0.57, "dft_eV": 0.59, "difference_as_percent_of_the_gap": 0.2}, "(+1/0)": {"VASP_eV": 2.35, "dft_eV": 2.37, "difference_as_percent_of_the_gap": 0.2}, "(0/−1)": {"VASP_eV": 6.44, "dft_eV": 6.45, "difference_as_percent_of_the_gap": 0.1}, "(−1/−2)": {"VASP_eV": 8.54, "dft_eV": 8.57, "difference_as_percent_of_the_gap": 0.3}, "(−2/−3)": {"VASP_eV": 8.91, "dft_eV": 8.91, "difference_as_percent_of_the_gap": 0.0}}, "formation_energy_from_the_elements_in_mid_gap": {"VASP_eV": 5.01, "dft_eV": 4.92, "difference_as_percent": -1.8}, "search_by_charge": {"+2": "It found no state more than 0.05 eV lower.", "+1": "It found no state more than 0.05 eV lower.", "0": "It found no state more than 0.05 eV lower.", "−1": "It found no state more than 0.05 eV lower.", "−2": "It found no state more than 0.05 eV lower.", "−3": "It found no state more than 0.05 eV lower."}}, "g0w0": {"method": "Our DFT code ran G₀W₀ from r²SCAN, without spin–orbit coupling, on the host's own cell, with a k-mesh of 5×5×3, and on the defect's closed shells, with the supercell's 104 sites and one k-point. A closed shell's quasiparticle gives the level with the atoms held, and our own code corrects that for the cell's size, taking its charge as a point. VASP's energy of the relaxation that follows is added where an electron leaves, and subtracted where one arrives. A level that takes several electrons at once is the mean of its steps. These levels weren't converged in the cell's size or checked against measurements, and a d or f level can depend strongly on the functional from which G₀W₀ starts.", "host's_gap_eV": 11.27, "levels": {"(−2/−3)": {"r²SCAN's_level_as_percent_of_HSE06's_gap": 93, "G₀W₀'s_level_above_its_valence_band_eV": 9.91, "as_percent_of_its_gap": 88, "steps": [{"from_charge": -3, "to_charge": -2, "G₀W₀'s_level_with_the_atoms_held_eV": 8.38, "r²SCAN's_relaxation_energy_eV": 1.67, "change_in_a_larger_supercell_eV": -0.13}]}}}}, "HSE06": {"method": {"name": "HSE06 supercell at one k-point, with the atoms relaxed from where r²SCAN left them after a search in PBEsol, and also from where the other hybrid did, and corrected for its size, with r²SCAN's changes of energy in a larger supercell of 224 atoms", "program": "Our DFT code, after the semilocal runs in VASP 6.6.1, with our own scripts for the search, the relaxations and the size correction", "known_error": "As it's run here, against 45 measured levels of 3d metals on a site (19 in Si or Ge), this method was 0.18 eV off on average, or 16% of the gap (101% at worst), where guessing mid-gap is 24% off. Any that it didn't find in the gap (7) count as at its edge. That missed our pass mark, since it often mistook the change from one guest to another. As it's run here, 30 levels of 3d metals were 0.18 eV from measured ones on average, or 21% of their mean depth. Any that it didn't find in the gap (5) count as at its edge. The tests of the method as it's run here weren't blind: the calculation, and our rules for which values count, were refined after results on those cases had been seen, though nothing was fitted to them."}, "values": {"host_band_gap_eV": 9.56, "stable_charges": [1, 0, -1, -2, -3], "transition_levels": [{"charges": "+1/0", "above_valence_band_eV": 1.96, "below_conduction_band_eV": 7.61}, {"charges": "0/-1", "above_valence_band_eV": 6.56, "below_conduction_band_eV": 3.01}, {"charges": "-1/-2", "above_valence_band_eV": 8.7, "below_conduction_band_eV": 0.87}, {"charges": "-2/-3", "above_valence_band_eV": 9.16, "below_conduction_band_eV": 0.41}], "capture_of_a_carrier": {"charge_before": -1, "captures": "hole", "zero_phonon_line_eV": 6.56, "relaxation_energy_eV": 1.04, "mean_phonon_energy_meV": 111, "huang_rhys_factor": 9.4, "classical_barrier_to_nonradiative_capture_eV": 7.31, "emission_peak_if_radiative_eV": 5.52, "emission_width_at_300_K_eV": 0.81}}}, "DD-RSH-CAM": {"method": {"name": "DD-RSH-CAM supercell at one k-point, with the atoms relaxed from where r²SCAN left them after a search in PBEsol, and also from where the other hybrid did, and corrected for its size, with r²SCAN's changes of energy in a larger supercell of 224 atoms", "program": "Our DFT code, after the semilocal runs in VASP 6.6.1, with our own scripts for the search, the relaxations and the size correction", "known_error": "As it's run here, against 42 measured levels of 3d metals on a site (19 in Si or Ge), this method was 0.23 eV off on average, or 19% of the gap (89% at worst), where guessing mid-gap is 24% off. Any that it didn't find in the gap (7) count as at its edge. That missed our pass mark, since it often mistook the change from one guest to another. It gave no value for 3 more. As it's run here, 27 levels of 3d metals were 0.44 eV from measured ones on average, or 51% of their mean depth. We count that as a miss. Any that it didn't find in the gap (7) count as at its edge. It gave no value for 3 more, which may be the harder ones. The tests of the method as it's run here weren't blind: the calculation, and our rules for which values count, were refined after results on those cases had been seen, though nothing was fitted to them."}, "values": {"host_band_gap_eV": 11.66, "stable_charges": [2, 1, 0, -1, -2, -3], "transition_levels": [{"charges": "+2/+1", "above_valence_band_eV": 0.75, "below_conduction_band_eV": 10.91}, {"charges": "+1/0", "above_valence_band_eV": 3.25, "below_conduction_band_eV": 8.42}, {"charges": "0/-1", "above_valence_band_eV": 9.03, "below_conduction_band_eV": 2.63}, {"charges": "-1/-2", "above_valence_band_eV": 10.75, "below_conduction_band_eV": 0.91}, {"charges": "-2/-3", "above_valence_band_eV": 11.65, "below_conduction_band_eV": 0.02}], "capture_of_a_carrier": {"charge_before": 1, "captures": "electron", "zero_phonon_line_eV": 8.42, "relaxation_energy_eV": 1.21, "mean_phonon_energy_meV": 113, "huang_rhys_factor": 10.7, "classical_barrier_to_nonradiative_capture_eV": 10.75, "emission_peak_if_radiative_eV": 7.21, "emission_width_at_300_K_eV": 0.88}}}}, "agreement": "The functionals r²SCAN, HSE06 and DD-RSH-CAM agree that this defect can turn positive (a donor level) or negative (an acceptor level), but not on its charges: in r²SCAN and DD-RSH-CAM it is stable at a charge of +2, +1, 0, −1, −2 and −3; in HSE06 at +1, 0, −1, −2 and −3. A level counts here however deep it is, and needn't dope the crystal. Of the levels that can be compared, (0/−1) differs most: r²SCAN, HSE06 and DD-RSH-CAM put it 67%, 69% and 77% of the way up their gaps, and differ by 10% of the gap. These results aren't independent: the hybrids start from r²SCAN's structures and spins, or from each other's, and try no other charge, and r²SCAN takes HSE06's band edges. At a charge of +2 the two hybrids ended in different structures. Each tried the other's only where its notes say so, and no value of r²SCAN's comes from either.", "formation_energy_from_the_elements_in_mid_gap": {"about": "The guest comes from its element at 0 K, and any atom that it replaces returns to its own, so no compound limits their chemical potentials. The Fermi level is in the middle of HSE06's gap, and each method has its own lowest charge there. The elements have r²SCAN's structures and magnetic orders in each method, but for weak moments and moves worth under 0.05 eV, and any change that r²SCAN found in a larger supercell is added in each. Unless it's noted otherwise, the r²SCAN and rev-vdW-DF2 values are VASP's, shifted by our DFT code's difference from it on single points in r²SCAN. The HSE06 value comes from the same code and supercells as its levels, with no dispersion forces. The rev-vdW-DF2 value comes from single points in VASP on r²SCAN's structures and spins, at each charge within 0.5 eV of the lowest in r²SCAN. HSE06's and rev-vdW-DF2's formation energies haven't been checked against measurements. HSE06's value rests on elemental Co, and a hybrid is poorly suited to a magnetic metal.", "r²SCAN": {"program": "VASP, shifted towards our DFT code", "charge": 0, "energy_eV": 4.92}, "HSE06": {"program": "our DFT code", "charge": 0, "energy_eV": 3.8, "by_charge_with_fermi_level_at_valence_band_top_eV": {"+1": 1.84, "0": 3.8, "−1": 10.36, "−2": 19.05, "−3": 28.21}}, "rev-vdW-DF2": {"program": "VASP, shifted towards our DFT code", "charge": 0, "energy_eV": 5.82}, "agreement": {"on_the_sign": "they agree", "spread_eV": 2.02, "spread_as_percent_of_the_mean_size": 42}}, "explaining_quantities": {"about": "These are for the first supercell, and the charges that came out stable, except those whose energy is only an estimate. Each functional relaxes from the last one's structure, and stops once it's predicted to gain under 8 meV more (16 in r²SCAN, after its first step), so distances may be a few hundredths of an Å off its own minimum, or still the last one's. One k-point can split bonds that should be equal, by as much as 6% for a soft centre in a narrow gap, and so a splitting of that size doesn't show a real distortion. A guest's move off its site may be false too. Orbitals are Kohn–Sham ones at the supercell's one k-point, which misses the band edges, and count from that functional's own valence-band top with no correction for the cell's charge, so they aren't transition levels. The nearest atoms needn't all be bonded.", "host_band_edges_on_r²SCAN's_structure_with_the_mean_potentials_aligned": {"r²SCAN": {"valence_band_top_eV": 0.0, "conduction_band_bottom_eV": 8.57}, "HSE06": {"valence_band_top_eV": -0.89, "conduction_band_bottom_eV": 8.67}}, "host_static_permittivity_in_r²SCAN_principal_values": [6.7, 6.7, 7.5], "r²SCAN": {"moments_and_shares": "within VASP's atomic spheres", "nearest_atoms_of_the_replaced_atom_Å": {"O": [1.64, 1.64, 1.64, 1.65]}, "by_charge": {"+2": {"is_settled": false, "nearest_atoms_Å": {"O": [1.77, 1.82, 1.82, 1.86, 1.95]}, "guest_off_its_site_Å": 0.29, "largest_move_of_a_host_atom_Å": 0.48, "the_cell's_moment_μB": 3, "moment_on_the_guest_μB": 2.28, "highest_filled_orbital": {"eV": -0.15, "percent_on_the_guest": 15}, "lowest_empty_orbital": {"eV": 0.66, "percent_on_the_guest": 78}}, "+1": {"nearest_atoms_Å": {"O": [1.81, 1.81, 1.83, 1.85]}, "guest_off_its_site_Å": 0.08, "largest_move_of_a_host_atom_Å": 0.2, "the_cell's_moment_μB": 4, "moment_on_the_guest_μB": 3.0, "highest_filled_orbital": {"eV": 0.57, "percent_on_the_guest": 77}, "lowest_empty_orbital": {"eV": 1.31, "percent_on_the_guest": 83}}, "0": {"nearest_atoms_Å": {"O": [1.89, 1.89, 1.89, 1.91]}, "guest_off_its_site_Å": 0.03, "largest_move_of_a_host_atom_Å": 0.26, "the_cell's_moment_μB": 3, "moment_on_the_guest_μB": 2.57, "highest_filled_orbital": {"eV": 2.34, "percent_on_the_guest": 89}, "lowest_empty_orbital": {"eV": 4.99, "percent_on_the_guest": 88}}, "-1": {"nearest_atoms_Å": {"O": [1.92, 1.96, 1.98, 2.0]}, "guest_off_its_site_Å": 0.11, "largest_move_of_a_host_atom_Å": 0.37, "the_cell's_moment_μB": 2, "moment_on_the_guest_μB": 1.84, "highest_filled_orbital": {"eV": 5.6, "percent_on_the_guest": 90}, "lowest_empty_orbital": {"eV": 7.56, "percent_on_the_guest": 89}}, "-2": {"nearest_atoms_Å": {"O": [1.88, 1.96, 1.97, 2.13], "Be": [2.18, 2.25]}, "guest_off_its_site_Å": 0.31, "largest_move_of_a_host_atom_Å": 0.43, "the_cell's_moment_μB": 1, "moment_on_the_guest_μB": 1.22, "highest_filled_orbital": {"eV": 6.13, "percent_on_the_guest": 89}, "lowest_empty_orbital": {"eV": 7.94, "percent_on_the_guest": 87}}, "-3": {"nearest_atoms_Å": {"O": [1.87, 1.9, 2.11, 2.12], "Be": [2.03, 2.12, 2.17, 2.18]}, "guest_off_its_site_Å": 0.39, "largest_move_of_a_host_atom_Å": 0.54, "the_cell's_moment_μB": 0, "highest_filled_orbital": {"eV": 5.89, "percent_on_the_guest": 91}, "lowest_empty_orbital": {"eV": 8.87, "percent_on_the_guest": 55}}}}, "HSE06": {"moments_and_shares": "Hirshfeld's and Voronoi's, in our DFT code", "nearest_atoms_of_the_replaced_atom_Å": {"O": [1.64, 1.64, 1.64, 1.65]}, "by_charge": {"+1": {"nearest_atoms_Å": {"O": [1.8, 1.81, 1.82, 1.85]}, "guest_off_its_site_Å": 0.07, "largest_move_of_a_host_atom_Å": 0.2, "the_cell's_moment_μB": 4, "moment_on_the_guest_μB": 3.1, "highest_filled_orbital": {"eV": -0.23, "percent_on_the_guest": 2}, "lowest_empty_orbital": {"eV": 3.22, "percent_on_the_guest": 82}}, "0": {"nearest_atoms_Å": {"O": [1.88, 1.88, 1.88, 1.9]}, "guest_off_its_site_Å": 0.03, "largest_move_of_a_host_atom_Å": 0.25, "the_cell's_moment_μB": 3, "moment_on_the_guest_μB": 2.6, "highest_filled_orbital": {"eV": 1.49, "percent_on_the_guest": 81}, "lowest_empty_orbital": {"eV": 7.08, "percent_on_the_guest": 77}}, "-1": {"nearest_atoms_Å": {"O": [1.91, 1.96, 1.97, 1.99]}, "guest_off_its_site_Å": 0.1, "largest_move_of_a_host_atom_Å": 0.36, "the_cell's_moment_μB": 2, "moment_on_the_guest_μB": 1.82, "highest_filled_orbital": {"eV": 5.46, "percent_on_the_guest": 80}, "lowest_empty_orbital": {"eV": 9.56, "percent_on_the_guest": 61}}, "-2": {"nearest_atoms_Å": {"O": [1.91, 1.92, 1.98, 2.1], "Be": [2.15, 2.19]}, "guest_off_its_site_Å": 0.27, "largest_move_of_a_host_atom_Å": 0.39, "the_cell's_moment_μB": 1, "moment_on_the_guest_μB": 1.26, "highest_filled_orbital": {"eV": 5.84, "percent_on_the_guest": 42}, "lowest_empty_orbital": {"eV": 9.85, "percent_on_the_guest": 17}}, "-3": {"nearest_atoms_Å": {"O": [1.86, 1.89, 2.11, 2.12], "Be": [2.01, 2.11, 2.14, 2.17]}, "guest_off_its_site_Å": 0.4, "largest_move_of_a_host_atom_Å": 0.57, "the_cell's_moment_μB": 0, "highest_filled_orbital": {"eV": 5.62, "percent_on_the_guest": 65}, "lowest_empty_orbital": {"eV": 10.19, "percent_on_the_guest": 8}}}}, "DD-RSH-CAM": {"moments_and_shares": "Hirshfeld's and Voronoi's, in our DFT code", "nearest_atoms_of_the_replaced_atom_Å": {"O": [1.64, 1.64, 1.64, 1.65]}, "by_charge": {"+2": {"nearest_atoms_Å": {"O": [1.81, 1.82, 1.82, 1.82]}, "guest_off_its_site_Å": 0.03, "largest_move_of_a_host_atom_Å": 0.58, "the_cell's_moment_μB": 3, "moment_on_the_guest_μB": 3.36, "highest_filled_orbital": {"eV": -0.29, "percent_on_the_guest": 0}, "lowest_empty_orbital": {"eV": 4.41, "percent_on_the_guest": 2}}, "+1": {"nearest_atoms_Å": {"O": [1.8, 1.8, 1.82, 1.85]}, "guest_off_its_site_Å": 0.08, "largest_move_of_a_host_atom_Å": 0.19, "the_cell's_moment_μB": 4, "moment_on_the_guest_μB": 3.37, "highest_filled_orbital": {"eV": -0.28, "percent_on_the_guest": 0}, "lowest_empty_orbital": {"eV": 6.83, "percent_on_the_guest": 83}}, "0": {"nearest_atoms_Å": {"O": [1.88, 1.89, 1.89, 1.9]}, "guest_off_its_site_Å": 0.03, "largest_move_of_a_host_atom_Å": 0.25, "the_cell's_moment_μB": 3, "moment_on_the_guest_μB": 2.72, "highest_filled_orbital": {"eV": 0.48, "percent_on_the_guest": 69}, "lowest_empty_orbital": {"eV": 11.21, "percent_on_the_guest": 62}}, "-1": {"nearest_atoms_Å": {"O": [1.94, 1.97, 1.98, 2.0]}, "guest_off_its_site_Å": 0.08, "largest_move_of_a_host_atom_Å": 0.36, "the_cell's_moment_μB": 2, "moment_on_the_guest_μB": 1.88, "highest_filled_orbital": {"eV": 5.53, "percent_on_the_guest": 81}, "lowest_empty_orbital": {"eV": 12.12, "percent_on_the_guest": 6}}, "-2": {"nearest_atoms_Å": {"O": [1.95, 1.96, 2.0, 2.07], "Be": [2.22, 2.25]}, "guest_off_its_site_Å": 0.21, "largest_move_of_a_host_atom_Å": 0.4, "the_cell's_moment_μB": 1, "moment_on_the_guest_μB": 1.58, "highest_filled_orbital": {"eV": 6.88, "percent_on_the_guest": 23}, "lowest_empty_orbital": {"eV": 12.05, "percent_on_the_guest": 12}}, "-3": {"nearest_atoms_Å": {"O": [2.0, 2.0, 2.02, 2.09], "Be": [2.06, 2.1, 2.14]}, "guest_off_its_site_Å": 0.26, "largest_move_of_a_host_atom_Å": 0.63, "the_cell's_moment_μB": 0, "moment_on_the_guest_μB": 0.06, "highest_filled_orbital": {"eV": 6.94, "percent_on_the_guest": 28}, "lowest_empty_orbital": {"eV": 12.27, "percent_on_the_guest": 6}}}}}, "structure": {"host": {"relaxed_in": "r²SCAN", "relaxed_by": "our DFT code", "cell": {"a": 2.691, "c": 4.371}, "sites": [["Be", "2b", "1/3", "2/3", 0], ["O", "2b", "1/3", "2/3", 0.3777]], "starting_structure": "a measured one from the Crystallography Open Database"}, "defect_in_r²SCAN": {"supercell_vectors_Å": [[6.727, 6.991, 0.0], [-2.691, 9.321, 0.0], [4.036, 2.33, 8.741]], "the_16_nearest_atoms_from_the_guest_by_charge_Å": {"+2, not settled": [["O", 1.52, -0.87, -0.23], ["O", -1.58, -0.86, -0.25], ["O", -0.04, 1.8, -0.25], ["O", -0.03, 0.03, 1.86], ["O", -0.03, 0.02, -1.95], ["Be", 1.42, -0.82, -1.93], ["Be", -1.49, -0.82, -1.92], ["Be", -0.03, 1.71, -1.92], ["Be", 1.35, -2.43, 0.33], ["Be", 2.78, 0.04, 0.33], ["Be", -1.42, -2.4, 0.32], ["Be", 1.38, 2.43, 0.32], ["Be", -2.83, 0.04, 0.33], ["Be", -1.44, 2.44, 0.33], ["Be", 1.37, -0.8, 2.48], ["Be", -1.43, -0.78, 2.47]], "+1": [["O", 0.05, 1.73, -0.51], ["O", -1.48, -0.91, -0.51], ["O", 1.51, -0.88, -0.54], ["O", 0.01, 0.0, 1.85], ["O", 0.02, -0.01, -2.6], ["Be", -1.37, -0.82, -2.19], ["Be", 0.03, 1.6, -2.18], ["Be", 1.42, -0.82, -2.19], ["Be", -2.75, -0.01, 0.08], ["Be", -1.36, 2.39, 0.08], ["Be", 1.43, 2.39, 0.09], ["Be", 1.4, -2.41, 0.08], ["Be", -1.36, -2.43, 0.09], ["Be", 2.79, -0.01, 0.08], ["Be", -1.37, -0.81, 2.31], ["Be", 0.02, 1.6, 2.31]], "0": [["O", 0.0, 1.79, -0.58], ["O", 1.55, -0.9, -0.59], ["O", -1.56, -0.9, -0.58], ["O", 0.0, 0.0, 1.91], ["O", 0.0, 0.0, -2.64], ["Be", -1.39, -0.8, -2.19], ["Be", 0.0, 1.61, -2.19], ["Be", 1.39, -0.81, -2.19], ["Be", 1.38, -2.37, 0.02], ["Be", 1.36, 2.38, 0.02], ["Be", -2.75, -0.01, 0.02], ["Be", 2.75, -0.02, 0.03], ["Be", -1.36, 2.4, 0.02], ["Be", -1.4, -2.37, 0.03], ["Be", 1.36, -0.79, 2.27], ["Be", -1.37, -0.78, 2.27]], "-1": [["O", 0.03, 1.83, -0.56], ["O", -1.59, -1.02, -0.54], ["O", 1.62, -1.01, -0.54], ["O", 0.03, -0.08, 2.0], ["O", 0.03, -0.07, -2.6], ["Be", 0.03, 1.55, -2.12], ["Be", -1.36, -0.88, -2.1], ["Be", -1.32, 2.32, 0.08], ["Be", 1.41, -0.88, -2.1], ["Be", 1.39, 2.3, 0.08], ["Be", -2.69, -0.09, 0.08], ["Be", 0.03, 1.47, 2.3], ["Be", 2.73, -0.1, 0.08], ["Be", -1.31, -0.85, 2.3], ["Be", -1.35, -2.43, 0.08], ["Be", 1.38, -2.42, 0.08]], "-2": [["O", -0.29, 1.69, -0.75], ["O", 1.35, -1.24, -0.69], ["O", -0.21, -0.29, 1.93], ["O", -1.71, -1.1, -0.63], ["Be", 1.11, 1.88, 0.02], ["Be", 2.25, -0.14, 0.03], ["Be", -0.18, 1.28, 2.11], ["Be", -1.58, 2.14, -0.05], ["Be", -0.22, 1.38, -2.26], ["Be", 1.14, -1.01, 2.19], ["Be", 1.18, -1.04, -2.22], ["O", -0.19, -0.22, -2.74], ["Be", 1.17, -2.61, -0.04], ["Be", -1.56, -1.01, -2.18], ["Be", -1.55, -1.02, 2.2], ["Be", -2.87, -0.23, -0.04]], "-3": [["O", -0.06, 1.54, -1.05], ["O", -0.06, -0.5, 1.83], ["Be", -0.04, 1.12, 1.69], ["O", -1.53, -1.23, -0.75], ["O", 1.46, -1.3, -0.81], ["Be", 1.2, 1.75, -0.1], ["Be", 2.16, -0.17, -0.02], ["Be", -1.3, 1.75, -0.1], ["Be", -2.68, -0.35, -0.16], ["Be", 1.3, -1.16, 2.1], ["Be", -1.41, -1.15, 2.07], ["Be", -0.04, 1.24, -2.5], ["Be", 1.32, -1.15, -2.34], ["Be", -1.39, -1.13, -2.31], ["O", -0.04, -0.37, -2.92], ["O", 1.36, 2.06, 1.59]]}}}, "notes": {"on all the methods": ["Charges from +3 to −3 were calculated, in a supercell of 104 atoms whose images lie 9.7 Å apart. There, at one mean-value k-point, away from Γ, VASP relaxed 113 defect structures with PBEsol, and then, with r²SCAN, the best at each charge that the defect held. A relaxation stops, often at its first step in the second functional, once it is predicted to gain under 4 meV more in the first or 8 meV in the second (16 after its first step), and that gain is counted. One that runs out of steps may have up to 50 meV left. The size correction (after Kumagai and Oba) uses a static permittivity of 6.7 to 7.5 by axis. Of the structures in PBEsol, 60 began from random distortions, at charges of +3, +2, +1, 0, −1, −2 and −3, and twelve of these came to no usable end. Where PBEsol left other forms near the best there, the lowest few were relaxed in r²SCAN too. Last, 14 in PBEsol began from the best structure of a nearby charge. That stage found no clearly lower state that is counted.", "Only the nearest neighbours are listed, so longer bonds may be left out.", "Every value leaves out spin–orbit coupling, which in r²SCAN hardly changes the host's gap.", "The host was relaxed with its symmetry kept. On a coarser k-mesh that both codes took, VASP's gap with the supercell's PAW files differs from our DFT code's in HSE06 by +0.000 eV (+0.0%), and in DD-RSH-CAM by −0.006 eV (−0.1%).", "DD-RSH-CAM's share of exact exchange comes from the electronic permittivity in r²SCAN, and wasn't made self-consistent. Fitted to the screening in the random-phase approximation on r²SCAN's bands, its inverse range is 1.55 Å⁻¹.", "The search can still miss a lower structure. In 91 settled defects of a random sample, twelve further random starting structures at each charge that they held lowered the least energy at some Fermi level by over 0.1 eV in 11, in r²SCAN's first supercell. The median of those falls was 0.4 eV (17% of the gap), and the largest 1.9 eV. Counting unstable charges too, 27 of 424 states fell by over 0.1 eV. This record's values include no such further random structures.", "To scale any error here, 0.1 eV is 1% of this crystal's gap in HSE06. The tests and other runs of ours that the methods' notes cite mostly used earlier builds of the programs."], "on r²SCAN": ["Aligned by the mean electrostatic potential, HSE06's valence-band top lies 0.89 eV below r²SCAN's, and its conduction-band bottom 0.10 eV above r²SCAN's, whose gap is 8.57 eV with the supercell's settings. Unless it is said below, a deep level stays put while those edges move, so its depth changes by that edge's shift.", "With r²SCAN, VASP also relaxed the states that are stable or nearly so in a larger supercell, of 224 atoms whose images lie 12.5 Å apart, and corrected them likewise. That changed their energies by −0.07 eV at +2, −0.06 eV at +1, −0.05 eV at 0, −0.09 eV at −1, −0.25 eV at −2 and −0.38 eV at −3. The results include those changes, while the structures and the relaxation that follows a capture are the first cell's. Any other charge takes the change of the nearest one that was repeated. Counting from the valence-band top, the first cell alone gave (+2/+1) at 0.56 eV; (+1/0) at 2.33 eV; (0/−1) at 6.49 eV; (−1/−2) at 8.69 eV; (−2/−3) at 9.04 eV. A still larger cell might move (−1/−2) and (−2/−3) by up to as much again, either way.", "At a charge of +1, with four unpaired electrons and 78% of the atoms' spin on one Co, it has 4 O at 1.81 to 1.85 Å, where Be had 4 O at 1.64 Å. At a charge of 0, with three unpaired electrons and 89% of the atoms' spin on one Co, it has 4 O at 1.89 Å, where Be had 4 O at 1.64 Å. At a charge of +2, with three unpaired electrons and 76% of the atoms' spin on one Co, it has 5 O at 1.77 to 1.95 Å, where Be had 4 O at 1.64 Å, and lies 0.3 Å off the site. At a charge of −1, with two unpaired electrons and 94% of the atoms' spin on one Co, it has 4 O at 1.92 to 2.00 Å, where Be had 4 O at 1.64 Å. At a charge of −2, with one unpaired electron and 87% of the atoms' spin on one Co, it has 4 O at 1.88 to 2.13 Å and 2 Be at 2.18 to 2.25 Å, where Be had 4 O at 1.64 Å, and lies 0.3 Å off the site.", "At a charge of −1 the defect can capture a hole from the valence-band top, which frees 6.44 eV. The atoms then move, by 1.1 amu^½ Å in mass-weighted distance, and give 1.11 eV to phonons, so the emission peaks at 5.33 eV. Of that relaxation, 0.44 eV is the correction for the cell's size, mostly for the ions' polarisation beyond it. The motion and its forces are only those within the cell. By the forces that set off that motion, the phonons' mean energy is 106 meV, and so the Huang–Rhys factor is 11. That makes the band 0.81 eV wide at half its height in the cold, and 0.82 eV at 300 K. The two states' parabolas cross 6.4 eV up, which is the classical barrier to capture without light. Any error in HSE06's gap passes into these energies. Stiff modes rule the phonons' mean energy, so the Huang–Rhys factor is a lower bound. This isn't the light of a transition within Co's own d or f shells, which wasn't calculated. The hole is taken from its band's edge, though by this method it first traps itself in this crystal, by 0.62 eV, which would lower the zero-phonon line by as much. In our tests of an earlier version of this method in GaN, emission peaks were 0.15 to 0.9 eV too low, or 4 to 26% of its gap.", "Where Co has a partly filled d or f shell, its levels are less sure, since r²SCAN misplaces such a shell. The spin isn't settled, since in the first supercell, with one unpaired electron the charge of +2 lies only about 0.01 eV higher than with three.", "These numbers aren't settled, and are only for information. With the Fermi level at the valence-band top, the formation energy came out at −1.08 eV at a charge of +3.", "O₂ is taken as no richer than at 1000 K and 1 bar, and all else is at 0 K. With the Fermi level less than 0.94 eV above the valence-band top, or less than 1.72 eV below the conduction-band bottom, its energy is below zero, so it would form until it had pushed the Fermi level back.", "The size correction reaches 2.4 eV in the first supercell, so the energy at a charge of −3 is less sure. The level (+2/+1) lies inside r²SCAN's own valence band, and would leave the gap if it moved with that edge to HSE06's. By this method, the last hole at a charge of +2 is bound hardly more deeply, if at all, than one that traps itself in the perfect crystal, which gains 0.62 eV with its self-interaction avoided. So it may belong or pass to the host, and that charge may not be stable. Its structure at a charge of −3 isn't described here, and may differ by bonds that are broken or made. HSE06 often makes so wide a gap too narrow, by a few tenths of an eV or, in the widest, by over 2 eV, so levels may lie further from one edge or both than is given, and one just inside the true gap may be missed. The edges' error also passes into the formation energies of charged states, and of those with a shallow or localised carrier.", "The chemical potentials rest on energies at 0 K in r²SCAN, by our DFT code, of the elements, the host and any competing phases, each relaxed within its symmetry and searched for lower magnetic states in small cells. Those phases were picked from lists of known and predicted crystals by earlier calculations and learned potentials' estimates, so one may have been missed. Unmeasured cells that seem to be only the host with a little of the guest weren't counted."], "on HSE06": ["Our DFT code then relaxed the perfect cell and 14 of the defect's structures in HSE06, on the same lattice. The perfect cell's atoms hardly moved. The valence-band top and the gap of 9.56 eV are HSE06's by our DFT code for the crystal's own cell, whose atoms were relaxed likewise, but on a k-mesh and with its symmetry kept. That hardly changed the gap.", "At each structure's end our DFT code searched for a lower electronic state, with the net spin free. The atoms were held in that search, so it can miss a state that is lower only once they have moved. For the states that count it found none more than 0.03 eV lower.", "At a charge of +3 the defect was also relaxed from the structure and spin that it has in DD-RSH-CAM, which gave no clearly lower state that it holds tightly. At a charge of +2 the defect was also relaxed from the structure and spin that it has in DD-RSH-CAM, which gave no clearly lower state that it holds tightly. At a charge of −3 the defect was also relaxed from the structure and spin that it has in DD-RSH-CAM, which gave no clearly lower state that it holds tightly.", "With r²SCAN, VASP also relaxed the states that are stable or nearly so in a larger supercell, of 224 atoms whose images lie 12.5 Å apart, and corrected them likewise. That changed their energies by −0.07 eV at +2, −0.06 eV at +1, −0.05 eV at 0, −0.09 eV at −1, −0.25 eV at −2 and −0.38 eV at −3. HSE06 wasn't run in that cell, and its energies at those charges are given the same changes. A still larger cell might move a level by up to as much again, either way. Any other charge takes the change of the nearest one that was repeated.", "As the Fermi level rises through the gap, the defect's charge goes from +1 to 0, then −1, then −2, then −3. (+1/0) lies 1.96 eV above the valence-band top and 7.61 eV below the conduction-band bottom. (0/−1) lies 6.56 eV above the valence-band top and 3.01 eV below the conduction-band bottom. (−1/−2) lies 8.70 eV above the valence-band top and 0.87 eV below the conduction-band bottom. (−2/−3) lies 9.16 eV above the valence-band top and 0.41 eV below the conduction-band bottom.", "Counting from the valence-band top, the study from r²SCAN's energies, in the same gap, has (+2/+1) at 0.57 eV; (+1/0) at 2.35 eV; (0/−1) at 6.44 eV; (−1/−2) at 8.54 eV; (−2/−3) at 8.91 eV.", "At a charge of +1, with four unpaired electrons and 78% of the atoms' spin on one Co, it has 4 O at 1.80 to 1.85 Å, where Be had 4 O at 1.64 Å. At a charge of 0, with three unpaired electrons and 87% of the atoms' spin on one Co, it has 4 O at 1.89 Å, where Be had 4 O at 1.64 Å. At a charge of −1, with two unpaired electrons and 91% of the atoms' spin on one Co, it has 4 O at 1.91 to 1.99 Å, where Be had 4 O at 1.64 Å. At a charge of −2, with one unpaired electron and 79% of the atoms' spin on one Co, it has 4 O at 1.91 to 2.10 Å and 2 Be at 2.15 to 2.19 Å, where Be had 4 O at 1.64 Å, and lies 0.3 Å off the site. At a charge of −3, it has 4 O at 1.86 to 2.12 Å and 4 Be at 2.01 to 2.17 Å, where Be had 4 O at 1.64 Å, and lies 0.4 Å off the site.", "The defect's own relaxation in HSE06 gained 0.08 eV at +3, 0.03 eV at +2, 0.01 eV at +1, 0.00 eV at 0, 0.01 eV at −1, 0.04 eV at −2 and 0.02 eV at −3.", "At a charge of −1 the defect can capture a hole from the valence-band top, which frees 6.56 eV. The atoms then move, by 1.0 amu^½ Å in mass-weighted distance, and give 1.04 eV to phonons, so the emission peaks at 5.52 eV. Of that relaxation, 0.45 eV is the correction for the cell's size, mostly for the ions' polarisation beyond it. The motion and its forces are only those within the cell. By the forces that set off that motion, the phonons' mean energy is 111 meV, and so the Huang–Rhys factor is 9.4. That makes the band 0.80 eV wide at half its height in the cold, and 0.81 eV at 300 K. The two states' parabolas cross 7.3 eV up, which is the classical barrier to capture without light. Any error in HSE06's gap passes into these energies. Stiff modes rule the phonons' mean energy, so the Huang–Rhys factor is a lower bound. This isn't the light of a transition within Co's own d or f shells, which wasn't calculated. This hybrid's light, as it's calculated here, wasn't checked against measurement.", "Where Co has a partly filled d or f shell, its levels are less sure, since its starting structures and spins come from semilocal functionals, and a hybrid too can misplace such a shell.", "HSE06 often makes so wide a gap too narrow, by a few tenths of an eV or, in the widest, by over 2 eV, so levels may lie further from one edge or both than is given, and one just inside the true gap may be missed."], "on DD-RSH-CAM": ["Our DFT code then relaxed the perfect cell and 13 of the defect's structures in DD-RSH-CAM, on the same lattice. The perfect cell's atoms hardly moved. The valence-band top and the gap of 11.66 eV are DD-RSH-CAM's by our DFT code for the crystal's own cell, whose atoms were relaxed likewise, but on a k-mesh and with its symmetry kept. That narrowed the gap by 0.01 eV. DD-RSH-CAM's share of exact exchange falls from 100% at short range to 34% at long range, which is the inverse of the crystal's electronic permittivity, and is half way between at 0.3 Å.", "At each structure's end our DFT code searched for a lower electronic state, with the net spin free. The atoms were held in that search, so it can miss a state that is lower only once they have moved. At a charge of −3 the state that counts is that search's, with opposed moments and no net spin, and lies 0.23 eV below the state with no net spin from which the search began, which is part of its gain on relaxing.", "At a charge of +2 the defect was also relaxed from the structure and spin that it has in HSE06, which gave no clearly lower state that it holds tightly. At a charge of −3 the defect was also relaxed from the structure and spin that it has in HSE06, which gave no clearly lower state that it holds tightly.", "With r²SCAN, VASP also relaxed the states that are stable or nearly so in a larger supercell, of 224 atoms whose images lie 12.5 Å apart, and corrected them likewise. That changed their energies by −0.07 eV at +2, −0.06 eV at +1, −0.05 eV at 0, −0.09 eV at −1, −0.25 eV at −2 and −0.38 eV at −3. DD-RSH-CAM wasn't run in that cell, and its energies at those charges are given the same changes. A still larger cell might move a level by up to as much again, either way. Any other charge takes the change of the nearest one that was repeated.", "As the Fermi level rises through the gap, the defect's charge goes from +2 to +1, then 0, then −1, then −2, then −3. (+2/+1) lies 0.75 eV above the valence-band top and 10.91 eV below the conduction-band bottom. (+1/0) lies 3.25 eV above the valence-band top and 8.42 eV below the conduction-band bottom. (0/−1) lies 9.03 eV above the valence-band top and 2.63 eV below the conduction-band bottom. (−1/−2) lies 10.75 eV above the valence-band top and 0.91 eV below the conduction-band bottom. (−2/−3) lies 11.65 eV above the valence-band top and 0.02 eV below the conduction-band bottom.", "Counting from the valence-band top, the study from r²SCAN's energies, in HSE06's gap of 9.6 eV, has (+2/+1) at 0.57 eV; (+1/0) at 2.35 eV; (0/−1) at 6.44 eV; (−1/−2) at 8.54 eV; (−2/−3) at 8.91 eV. That puts (+2/+1) 8.99 eV, (+1/0) 7.22 eV, (0/−1) 3.12 eV, (−1/−2) 1.03 eV and (−2/−3) 0.66 eV below HSE06's conduction-band bottom.", "At a charge of +1, with four unpaired electrons and 84% of the atoms' spin on one Co, it has 4 O at 1.80 to 1.85 Å, where Be had 4 O at 1.64 Å. At a charge of +2, with three unpaired electrons and 71% of the atoms' spin on one Co, it has 4 O at 1.82 Å, where Be had 4 O at 1.64 Å. At a charge of 0, with three unpaired electrons and 91% of the atoms' spin on one Co, it has 4 O at 1.89 Å, where Be had 4 O at 1.64 Å. At a charge of −1, with two unpaired electrons and 93% of the atoms' spin on one Co, it has 4 O at 1.94 to 2.00 Å, where Be had 4 O at 1.64 Å. At a charge of −2, with one unpaired electron and 72% of the atoms' spin on one Co, it has 4 O at 1.95 to 2.07 Å and 2 Be at 2.22 to 2.25 Å, where Be had 4 O at 1.64 Å.", "The defect's own relaxation in DD-RSH-CAM gained 1.34 eV at +3, 0.68 eV at +2, 0.02 eV at +1, 0.01 eV at 0, 0.01 eV at −1, 0.14 eV at −2 and 0.36 eV at −3.", "At a charge of +1 the defect can capture an electron from the conduction-band bottom, which frees 8.42 eV. The atoms then move, by 0.9 amu^½ Å in mass-weighted distance, and give 1.21 eV to phonons, so the emission peaks at 7.21 eV. Of that relaxation, 0.45 eV is the correction for the cell's size, mostly for the ions' polarisation beyond it. The motion and its forces are only those within the cell. By the forces that set off that motion, the phonons' mean energy is 113 meV, and so the Huang–Rhys factor is 11. That makes the band 0.87 eV wide at half its height in the cold, and 0.88 eV at 300 K. The two states' parabolas cross 10.8 eV up, which is the classical barrier to capture without light. Any error in DD-RSH-CAM's gap passes into these energies. Stiff modes rule the phonons' mean energy, so the Huang–Rhys factor is a lower bound. This isn't the light of a transition within Co's own d or f shells, which wasn't calculated. This hybrid's light, as it's calculated here, wasn't checked against measurement.", "Where Co has a partly filled d or f shell, its levels are less sure, since its starting structures and spins come from semilocal functionals, and a hybrid too can misplace such a shell. That near the conduction-band bottom, and at so high a charge, (−2/−3) may not lie in the gap at all, given the error of the correction for the cell's size.", "In the study in r²SCAN, the last hole at a charge of +2 is bound hardly more deeply, if at all, than one that traps itself in the perfect crystal, which gains 0.62 eV with its self-interaction avoided. So it may belong or pass to the host, and that charge may not be stable. In our tests on oxides of Zn, Cd or main-group metals, DD-RSH-CAM's gap was usually wider than the measured one, in nine of them by 0.7 eV on average. So this gap may be too wide, and levels may lie nearer one edge or both than is given.", "The search can miss holes that are trapped on separate anions, and the hybrid was given a further start for them only where its notes say so, on one choice of atoms. So a state with several holes may lie lower than any here, by some tenths of an eV or more, which would move or add levels on the valence band's side."]}, "run_times": ["HSE06 single point, with a search for lower states, in our DFT code, 2 runs (104 atoms): 123 to 879 s each on 8 vCPUs (AMD EPYC, Intel Xeon).", "HSE06 relaxation, with a search for lower states, in our DFT code, 15 runs (104 atoms): 61 to 3,000 s each on 8 vCPUs (AMD EPYC, Intel Xeon).", "HSE06 band edges of the host in our DFT code, 2 runs (4 atoms): 5 to 6 s each on 16 vCPUs (AMD EPYC).", "HSE06 relaxation of the host's own cell in our DFT code (4 atoms): 7 s on 8 vCPUs (AMD EPYC).", "DD-RSH-CAM single point, with a search for lower states, in our DFT code, 2 runs (104 atoms): 230 to 1,081 s each on 8 vCPUs (AMD EPYC, Intel Xeon).", "DD-RSH-CAM relaxation, with a search for lower states, in our DFT code, 14 runs (104 atoms): 119 to 10,169 s each on 8 vCPUs (AMD EPYC, Intel Xeon).", "DD-RSH-CAM band edges of the host in our DFT code (4 atoms): 6 s on 16 vCPUs (AMD EPYC).", "DD-RSH-CAM relaxation of the host's own cell in our DFT code (4 atoms): 14 s on 8 vCPUs (AMD EPYC).", "DD-RSH-CAM band edges of the host in our DFT code (4 atoms): 28 s on 8 vCPUs (Intel Xeon).", "HSE06 single point of a reference in our DFT code, 2 runs (2 atoms): 10 to 372 s each on 8 vCPUs (AMD EPYC).", "r²SCAN single point, with a search for lower states, in our DFT code, 7 runs (104 atoms): 62 to 345 s each on 8 vCPUs (AMD EPYC, Intel Xeon).", "r²SCAN single point of a reference in our DFT code, 2 runs (2 atoms): 3 to 17 s each on 8 vCPUs (AMD EPYC).", "G₀W₀ of the host in our DFT code (4 atoms): 12 s on 16 vCPUs (Intel Xeon).", "G₀W₀ of a doped supercell in our DFT code (104 atoms): 43 s on 16 vCPUs (Intel Xeon)."]}